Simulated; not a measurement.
{"formula": "EuZn11", "space_group": "I4_1/amd", "property": "magnetic moments under pressure", "method": {"name": "r²SCAN, from cells of slightly less and more volume with the shape and atoms relaxed, at 0 K", "program": "dft", "known_error": "In our tests of r²SCAN on three strongly magnetic metals, the net moment's fall with pressure was within 12% of the measured one in two of them, but three times too small in YFe₂, and in 29 crystals whose d ln m/d ln V was 1 or more, another meta-GGA found no magnetic order in half, and typically differed by a factor of two in the rest."}, "notes": ["The remaining notes are on the crystal's structure and ground state.", "r²SCAN puts Eu's filled 4f levels too high, which narrows the gap of a compound of divalent Eu or closes it, and its volume can be 5% too small.", "r²SCAN can choose the wrong magnetic order in a metal."], "caution": "The crystal's structure or ground state is in some doubt; see the notes after the results.", "values": {"log_moment_slope_with_log_volume": 0.03, "hydrostatic_bulk_modulus_GPa": 85.7}, "structure": {"origin_choice": 2, "cell": {"a": 10.522, "c": 6.765}, "sites": [["Eu", "4a", 0, 0.75, 0.125], ["Zn", "4b", 0, 0.25, 0.375], ["Zn", "8d", 0, 0, 0.5], ["Zn", "32i", 0.1222, 0.0436, 0.1796]], "relaxed_in": "r²SCAN", "starting_structure": "a calculated one from the Materials Project"}, "ground_state": {"method": "r²SCAN", "program": "dft", "energy_above_hull_meV_per_atom": 0, "magnetic_order": "antiferromagnetic", "kind_of_order_is_decided_in_this_method": false}, "notes_on_the_results": {"notes": ["With 2% less and more volume (steps of 0.02 in ln V), and the shape and atoms relaxed, in the same magnetic order, the pressure changes by +1.80 and −1.63 GPa, which is a bulk modulus of 85.7 GPa. Each 1% of volume changes a by 0.34% and c by 0.33%.", "The integral of the spin density's size, which is 0.60 μB per atom, changes by −0.07% when squeezed and by +0.07% when stretched, so d ln m/d ln V is 0.03.", "The remaining notes are on the crystal's structure and ground state.", "The magnetic order is undecided, since the lowest states are too close to rank with confidence."]}, "run_times": {"this_property": ["r²SCAN relaxation in a fixed cell, 7 runs (24 atoms, 256 k-points, spin-polarised): from 55 s (1 step) to 3.4 min (3 steps) on 16 vCPUs, summing to 13 min."]}}